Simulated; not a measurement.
{"formula": "Na2CuRhF8", "space_group": "C2/m", "property": "a calculation that gave no result", "of": {"calculation": "magnetocrystalline anisotropy", "settings": {"functional": "r2SCAN", "self-consistent": false}}, "method": {"name": "magnetocrystalline anisotropy, for the crystal as relaxed in r²SCAN+U (U = 3 eV on Cu)", "program": "dft"}, "notes": ["The remaining notes are on the crystal's structure and ground state.", "r²SCAN+U can choose the wrong magnetic order, or give one to a crystal that really has none.", "Where Cu is beyond divalent, the gap and the moments can be false: r²SCAN with a U gave both to LaCuO₃, whose films are paramagnetic metals (Wang et al., arXiv:2504.07369, 2025)."], "caution": "The crystal's structure or ground state is in some doubt; see the notes after the results.", "structure": {"cell": {"a": 7.147, "b": 6.728, "c": 6.588, "beta": 92.45}, "sites": [["Na", "4i", 0.4865, 0, 0.2392], ["Cu", "2a", 0, 0, 0], ["Rh", "2c", 0, 0, 0.5], ["F", "4g", 0, 0.2715, 0], ["F", "4h", 0, 0.2814, 0.5], ["F", "4i", 0.1646, 0, 0.2684], ["F", "4i", 0.1909, 0, 0.7095]], "relaxed_in": "r²SCAN+U (U = 3 eV on Cu)", "starting_structure": "a calculated one from the Alexandria database"}, "ground_state": {"method": "r²SCAN+U", "program": "dft", "energy_above_hull_meV_per_atom": 24, "magnetic_order": "ferromagnetic", "kind_of_order_is_decided_in_this_method": false}, "notes_on_the_results": {"notes": ["The anisotropy is not settled, since second variation couldn't be solved, and self-consistent runs alone aren't made for an order of so low a symmetry. The finest k-mesh has 96 points, with a smearing of 0.05 eV.", "The remaining notes are on the crystal's structure and ground state.", "The crystal's relaxation began in space group P-1 with 12 atoms in the primitive cell, and ended within 0.03 Å of the higher symmetry of space group C2/m.", "The magnetic order is undecided, since the lowest states are too close to rank with confidence.", "The crystal has moments on Rh, which has no U, and in our tests on such compounds the gap in r²SCAN+U was typically a third of HSE06's.", "The ground state leaves out spin–orbit coupling, which is strong on Rh, and can change or remove the moments, and with them the order and any gap."]}, "run_times": {"this_calculation": ["r²SCAN single point with force-theorem magnetic anisotropy, stopped by an error (12 atoms, 96 k-points, spin-polarised): 48 s on 16 vCPUs (Intel Xeon).", "r²SCAN single point (12 atoms, 96 k-points, spin-polarised): 27 s on 16 vCPUs (Intel Xeon).", "pymatgen, Ewald sums of magnetic dipoles: 1 s on 4 vCPUs (Intel Xeon).", "Together these used 20 vCPU-minutes."]}}